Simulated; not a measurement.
{"formula": "Mg4Au3Zn", "space_group": "P4/mmm", "property": "optical response and colour of a metal", "method": {"name": "r²SCAN", "program": "dft", "known_error": "In our tests on 21 metals, its reflectance near 633 nm missed the measured one by 4 percentage points in the median, but by 19 to 28 in copper, TiN and AuAl₂, and in an earlier test by 38 in VN."}, "notes": ["The spectrum is that of independent particles, without local fields or spin–orbit coupling. The free electrons' damping isn't calculated, but taken as 0.1 eV. The transitions between bands are smeared by 0.1 eV, and their lifetimes, which would smooth peaks and dips, are left out.", "A reflectance is a flat surface's at normal incidence, and the colour is that of its mirror reflection in daylight. They and ε are means over polarisations. The film is free-standing and has that mean ε, and the sunlight is AM1.5G. The sphere is far smaller than the wavelength, and a value for a range is a mean over photon energy.", "r²SCAN puts the filled d bands of Au too high, so any transitions from them begin too low, in a true metal by some tenths of an eV.", "The lowest plasmon is taken as the first energy at which ε₁ rises through zero with an ε₂ under 2, or under 5 if that zero is sharp. The strongest peak of energy loss can lie far higher. Over 8 eV ε₁ often grazes zero, so the plasmon can be many eV wide, and another zero could have counted. Its energy hasn't been tested against measurement."], "values": {"unscreened_plasma_energy_of_free_electrons_eV": 8.25, "least_unscreened_plasma_energy_over_polarisations_eV": 7.99, "polarisation_of_plasmon_and_onset": "none, as they are those of the mean ε", "lowest_plasmon_eV": 8.52, "interband_onset_eV": null, "reflectance_percent": {"450 nm": 87, "550 nm": 88, "633 nm": 89, "650 nm": 89}, "permittivity_at_633_nm": {"ε1": -32, "ε2": 12}, "interband_ε2": {"0.5 eV": 65, "0.75 eV": 37, "1 eV": 40, "1.25 eV": 44, "1.5 eV": 37, "2 eV": 10, "3 eV": 2.8, "5 eV": 2.8}, "plasmonic_quality_−ε1/ε2_at_633_nm": 2.7, "colour_CIELAB": {"L*": 95, "a*": 0, "b*": 1, "C*": 1}, "sunlight_absorbed_by_an_opaque_piece_percent": 13, "daylight_through_a_10_nm_film_percent": 23, "width_of_hyperbolic_range_eV": 0.0, "absorption_of_a_small_sphere_in_water_um2_per_um3": {"400 to 700 nm": 6.7, "700 to 1350 nm": 1.6}, "mean_interband_ε2_from_800_to_2500_nm": 42}, "structure": {"cell": {"a": 3.29, "c": 12.876}, "sites": [["Mg", "2g", 0, 0, 0.1254], ["Mg", "2g", 0, 0, 0.373], ["Au", "1c", 0.5, 0.5, 0], ["Au", "2h", 0.5, 0.5, 0.2529], ["Zn", "1d", 0.5, 0.5, 0.5]], "relaxed_in": "r²SCAN", "starting_structure": "a calculated one from the Alexandria database"}, "ground_state": {"method": "r²SCAN", "program": "dft", "energy_above_hull_meV_per_atom": 29, "magnetic_order": "none"}, "notes_on_the_results": {"notes": ["The free electrons' plasma energy is 8.25 eV (8.4 across c and 8.0 along c). With the transitions between bands, the lowest plasmon lies at 8.52 eV, where the mean ε₁ rises through zero and ε₂, with the free electrons' part, is 1.7.", "Up to 8 eV, the mean ε₂ of the transitions between bands has a local peak of 3.0 at 4.9 eV. It is already over 1 at 0.3 eV, the lowest energy that is looked at, so no onset is given. A clear window, in which it stays under 1 just above the plasmon, is looked for only where the plasmon lies under 5 eV.", "Between 0.5 and 5 eV, a small sphere of it in water absorbs with its most prominent peak at 4.28 eV, where its cross-section for each volume is 223 μm² per μm³ and ε is −3.5 + 1.9i for the polarisation that absorbs most. The sphere's plasmon needs ε₁ near −3.5 and a small ε₂."]}, "run_times": {"this_property": ["r²SCAN single point with independent-particle optics (8 atoms, 484 k-points, 242-point k-mesh for the optics, 99 bands, k·p interpolation between the k-points): 65 s on 4 vCPUs (AMD EPYC)."]}}